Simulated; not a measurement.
{"formula": "CsMn5Se8", "space_group": "C2/m", "property": "magnetic ground state among collinear orders", "method": {"name": "r²SCAN", "program": "dft", "known_error": "On metals of V to Ni other than oxides and halides in our tests, it told rightly whether a magnet has a net moment or is an antiferromagnet in 82 of 96, made strong magnets' net moments 14% too large on average, and gave moments to 13 of 22 that have no magnetic order. Its competing phases and elements may have used any of our builds. Put on one zero, their energies agreed within 0.13 meV per atom in nine of ten, but about one magnetic run in fifty ended in another state."}, "notes": ["The moments are spins alone, and a site's is that within a sphere whose radius is about 0.4 of its atom's shortest bond.", "A label such as Mn1 counts that element's sites, in the structure's order.", "The polarisation is averaged over about 0.1 eV.", "Without a U, r²SCAN can turn an insulating sulfide or selenide with moments into a metal, as r²SCAN did GaV₄S₈ in our tests, though most such metals had no gap in HSE06 either.", "r²SCAN can give a metal moments that are too large, or that the real one lacks, and can choose the wrong order.", "r²SCAN's large moments on Mn made several metals' volumes over 5% too large in our tests."], "caution": "Some of these results are doubtful; see the notes after them.", "values": {"magnetic_order": "ferromagnetic", "kind_of_order_is_decided_in_this_method": true, "net_moment_μB_per_formula_unit": 20.0, "magnetisation_T": 0.72, "site_moments_μB": {"Mn1": 3.74, "Mn2": 3.97, "Mn3": 4.0, "Se1": -0.12, "Se2": -0.1, "Se3": -0.09, "Se4": -0.09}, "spin_polarisation_at_fermi_level_percent": 100, "whole_band_gap_of_the_insulating_spin_eV": 1.28, "list_of_orders": [{"order": "parallel spins", "energy_meV_per_magnetic_atom": 0}, {"order": "spins opposed in none of the Mn2–Mn3 pairs at 3.22 Å, all of the Mn3–Mn3 pairs at 3.56 Å, none of the Mn1–Mn2 pairs at 3.63 Å, none of the Mn2–Mn2 pairs at 3.89 Å, none of the Mn1–Mn3 pairs at 4.77 Å and none of the Mn2–Mn3 pairs at 4.95 Å", "energy_meV_per_magnetic_atom": 14.9}, {"order": "spins opposed in none of the Mn2–Mn3 pairs at 3.22 Å, all of the Mn3–Mn3 pairs at 3.56 Å, all of the Mn1–Mn2 pairs at 3.63 Å, none of the Mn2–Mn2 pairs at 3.89 Å, all of the Mn1–Mn3 pairs at 4.77 Å and none of the Mn2–Mn3 pairs at 4.95 Å", "energy_meV_per_magnetic_atom": 29}, {"order": "spins opposed in all of the Mn2–Mn3 pairs at 3.22 Å, all of the Mn3–Mn3 pairs at 3.56 Å, all of the Mn1–Mn2 pairs at 3.63 Å, all of the Mn2–Mn2 pairs at 3.89 Å, none of the Mn1–Mn3 pairs at 4.77 Å and all of the Mn2–Mn3 pairs at 4.95 Å", "energy_meV_per_magnetic_atom": 35}]}, "structure": {"cell": {"a": 19.157, "b": 3.765, "c": 9.281, "beta": 104.5}, "sites": [["Cs", "2a", 0, 0, 0], ["Mn", "2d", 0, 0.5, 0.5], ["Mn", "4i", 0.1595, 0, 0.4826], ["Mn", "4i", 0.2054, 0, 0.8404], ["Se", "4i", 0.0732, 0, 0.6566], ["Se", "4i", 0.261, 0, 0.3425], ["Se", "4i", 0.3319, 0, 0.0104], ["Se", "4i", 0.4139, 0, 0.6653]], "relaxed_in": "r²SCAN", "starting_structure": "a calculated one from the Alexandria database"}, "ground_state": {"method": "r²SCAN", "program": "dft", "energy_above_hull_meV_per_atom": 19}, "notes_on_the_results": {"notes": ["By their coarse meshes of k-points, the list's energies can be several meV off.", "This is the lowest state found from 28 collinear starts. The list's distances and energies, per Mn, are from rougher runs with fewer k-points, on the structure relaxed from parallel spins. With the two compared states relaxed and with the full k-points, the best other state lies 8.9 meV per Mn higher. The list leaves out further states, from +37 up.", "It is a half-metal, with its gap in the minority spin."]}}